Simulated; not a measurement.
{"formula": "BaSrPb2Br8", "space_group": "Pmmm", "property": "band gap", "method": {"name": "HSE06, without phonons or spin–orbit coupling, but for the values that name the coupling", "program": "dft", "known_error": "In our tests on ten halides of Tl or Pb, HSE06 without spin–orbit coupling missed the measured gap by 0.3 eV on average, either way."}, "notes": ["The change that spin–orbit coupling makes to the gap is from HSE06 made self-consistent with it.", "In our tests on five halides of Tl or Pb, HSE06's gap with the coupling was 0.4 to 1.0 eV narrower than the measured one.", "Coordinates of k are in the reciprocal axes of the conventional cell."], "caution": "The crystal's structure or ground state is in some doubt; see the notes after the results.", "values": {"band_gap_eV": 3.53, "gap_type": "direct", "valence_top_at": "zone-boundary point k = (0, 0.5, 0)", "conduction_bottom_at": "zone-boundary point k = (0, 0.5, 0)", "least_direct_gap_eV": 3.53, "band_gap_with_spin_orbit_eV": 3.09, "least_direct_gap_with_spin_orbit_eV": 3.09}, "structure": {"cell": {"a": 5.253, "b": 7.417, "c": 10.442}, "sites": [["Ba", "1a", 0, 0, 0], ["Sr", "1c", 0, 0, 0.5], ["Pb", "2t", 0.5, 0.5, 0.2548], ["Br", "2o", 0.5, 0.2612, 0], ["Br", "2p", 0.5, 0.2488, 0.5], ["Br", "4u", 0, 0.256, 0.2575]], "relaxed_in": "r²SCAN+rVV10", "starting_structure": "a calculated one from the Alexandria database"}, "ground_state": {"method": "r²SCAN+rVV10", "program": "dft", "energy_above_hull_meV_per_atom": 41, "band_gap_eV": 2.98, "band_gap_with_spin_orbit_eV": 2.56, "magnetic_order": "none"}, "notes_on_the_results": {"notes": ["The valence bands are as high at the zone-boundary point k = (0.5, 0, 0), to within 0.01 eV.", "The remaining notes are on the crystal's structure and ground state.", "The crystal's relaxation moved far from the starting structure.", "The crystal's relaxation began in space group P2/m with 12 atoms in the primitive cell, and ended within 0.03 Å of the higher symmetry of space group Pmmm."]}, "run_times": {"this_property": ["HSE06 single point with band energies, 2 runs (12 atoms): 18 s (12 k-points, bands at 1 k-point) and 26 s (24 k-points, bands at 4 k-points) on 16 vCPUs (Intel Xeon).", "HSE06+SOC single point with band energies (12 atoms, 12 k-points, bands at 1 k-point): 66 s on 16 vCPUs (Intel Xeon).", "Together these used 29 vCPU-minutes."]}}